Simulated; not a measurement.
{"interface": "Ir(111) under a silica sheet that faces it with 2 methyl groups and 2 hydroxyl groups", "series": ["Ir(111) under sheets of methylated silica", "Metals under a silica sheet that faces them with 2 methyl groups and 2 hydroxyl groups"], "model": "One (111) layer of cristobalite, Si8O12 in a cell, with four methyl groups on its far side, stands for a low-k film. It takes the lattice of a slab of four metal layers, of which two are held. A real film is amorphous, porous and thicker, and a deposited metal can react with it.", "method": "Plane-wave PAW calculations in the DFT code, at 0 K and with no zero-point energy, in a cell 30 Å high with a dipole correction, and a smooth cutoff centred on 570 eV. The structures were relaxed in r²SCAN+rVV10, with 3×3 k-points and 0.25 eV of Gaussian smearing. The values are single points on those, at that lattice. The functionals have 4×4 or 5×5 k-points and 0.2 eV of Gaussian smearing, extrapolated to none, and a search for lower electronic states. The RPA is on PBEsol's orbitals, without spin, on 3×3 k-points with 0.1 eV of Fermi–Dirac smearing and a screening cutoff of 200 eV.", "search": "The learned potential PET-MAD and D3 relaxed 96 random starts of the sheet on the metal, and 48 of the free one. r²SCAN+rVV10 then relaxed 5 and 4 of the low forms in which the sheet stayed whole, and the lowest of each counts. No reaction of the groups was searched for.", "known_errors": "With 2×2 k-points, or a screening cutoff of 150 eV, the RPA's values moved by up to 0.014 J/m² (4%) in three cases on Ru, and by up to 0.026 (14%) in two on Cu. Finer runs than ours didn't finish. With a methylated sheet raised by 4.5 Å, on Ru and on Cu, it gave within 0.003 J/m² of zero. In five cases another random search moved r²SCAN+rVV10's value by under 1% in four, and by 0.04 J/m² (14%) in one. One sheet lacks the dispersion of a thicker film's deeper layers, so its works are probably low.", "lab_check": "This sort has had no lab check, as a brief search found no measured work of adhesion on a low-k film. The nearest value that we have, compared after ours were known, is 0.8 J/m² for solid Cu on SiO2 at 500 °C (Furuya 1995, doi:10.1063/1.360604, from its abstract). For Cu under the hydroxylated sheet the RPA is 82% below that, and r²SCAN+rVV10 63%, though that silica's surface groups are unknown to us.", "doubts": ["Some of these results are doubtful; see the notes after them."], "result": {"quantity": "the work of adhesion, in J/m²", "about": "It's against the bare metal and the free sheet, each relaxed on that lattice. In each method the sheet was also raised rigidly by 0.2 and 0.5 Å, and the work is the largest on a parabola through those three points, within that range, so a rise of 0 means there or closer.", "values": {"r²SCAN+rVV10": 0.302, "r²SCAN": 0.072, "rev-vdW-DF2": 0.202, "RPBE+D4": 0.341, "RPA": 0.161}, "rise_of_the_sheet_A": {"r²SCAN+rVV10": 0.0, "r²SCAN": 0.18, "rev-vdW-DF2": 0.1, "RPBE+D4": 0.0, "RPA": 0.12}}, "r²SCAN+rVV10": {"area_A2": 82.7, "shortest_distance_to_the_metal_A": {"C": 3.26, "H": 2.66, "O": 2.3, "Si": 3.77}, "work_function_eV": {"bare": 5.62, "covered, which includes the sheet's own dipole": 4.25}, "free_sheets_vacuum_level_on_its_far_side_less_its_near_sides_eV": -0.29, "bader_charge_of_the_sheet_e": -0.03}, "structure": {"about": "Relaxed in r²SCAN+rVV10, in Å.", "cell": [[9.488, 2.348, 0.0], [-6.777, 7.043, 0.0], [0.0, 0.0, 30.0]], "atoms": ["Ir -0.000 0.000 7.500", "Ir 1.355 -0.783 9.713", "Ir 2.709 -1.567 11.886", "Ir 4.068 -2.333 14.058", "Ir -1.355 2.348 7.500", "Ir -0.000 1.565 9.713", "Ir 1.353 0.782 11.887", "Ir 2.708 -0.002 14.065", "Ir -2.711 4.695 7.500", "Ir -1.355 3.913 9.713", "Ir 0.001 3.129 11.883", "Ir 1.363 2.343 14.061", "Ir -4.066 7.043 7.500", "Ir -2.711 6.261 9.713", "Ir -1.355 5.477 11.885", "Ir 0.004 4.700 14.058", "Ir 1.355 2.348 7.500", "Ir 2.711 1.565 9.713", "Ir 4.066 0.783 11.887", "Ir 5.425 -0.000 14.064", "Ir -0.000 4.695 7.500", "Ir 1.355 3.913 9.713", "Ir 2.714 3.133 11.886", "Ir 4.056 2.341 14.065", "Ir -1.355 7.043 7.500", "Ir -0.000 6.261 9.713", "Ir 1.356 5.480 11.885", "Ir 2.692 4.683 14.061", "Ir 4.066 2.348 7.500", "Ir 5.422 1.565 9.713", "Ir 6.774 0.784 11.884", "Ir 8.134 0.001 14.071", "Ir 2.711 4.695 7.500", "Ir 4.066 3.913 9.713", "Ir 5.422 3.138 11.916", "Ir 6.792 2.336 14.068", "Ir 1.355 7.043 7.500", "Ir 2.711 6.261 9.713", "Ir 4.070 5.477 11.906", "Ir 5.431 4.689 14.130", "Ir 6.777 2.348 7.500", "Ir 8.133 1.565 9.713", "Ir 9.485 0.783 11.882", "Ir 10.843 0.022 14.057", "Ir 5.422 4.695 7.500", "Ir 6.777 3.913 9.713", "Ir 8.132 3.132 11.889", "Ir 9.490 2.346 14.070", "Ir 4.066 7.043 7.500", "Ir 5.422 6.261 9.713", "Ir 6.770 5.474 11.908", "Ir 8.145 4.692 14.056", "Si 0.414 2.892 18.810", "Si 0.301 5.525 20.292", "O 0.206 3.916 20.068", "O 1.996 2.653 18.566", "O -0.243 1.470 19.232", "C -0.367 3.547 17.286", "H -1.393 3.888 17.446", "H -0.396 2.754 16.530", "H 0.222 4.370 16.867", "C 0.819 5.870 22.023", "H 0.720 6.930 22.260", "H 0.185 5.313 22.716", "H 1.853 5.573 22.202", "Si -2.256 6.668 18.932", "Si -3.337 9.525 19.270", "O -3.030 7.956 19.556", "O -1.150 6.204 20.037", "O -3.323 5.451 18.762", "C -1.486 7.088 17.321", "H -1.089 6.201 16.824", "H -0.676 7.813 17.427", "H -2.240 7.536 16.664", "C -3.264 10.456 20.860", "H -4.055 10.117 21.533", "H -2.306 10.311 21.362", "H -3.402 11.525 20.687", "Si 5.692 4.084 17.844", "Si 5.414 6.664 19.644", "O 5.764 5.208 19.003", "O 7.111 3.326 17.723", "O 4.540 3.025 18.200", "O 5.346 4.853 16.426", "H 4.560 5.434 16.560", "C 5.935 6.666 21.407", "H 5.341 5.956 21.986", "H 6.986 6.382 21.489", "H 5.817 7.655 21.853", "Si 2.555 6.950 18.536", "Si 1.347 9.761 18.861", "O 2.064 8.453 18.215", "O 3.804 6.914 19.559", "O 1.341 6.119 19.190", "O 3.076 6.227 17.166", "H 2.602 6.392 16.326", "C 0.454 9.356 20.423", "H 0.024 10.270 20.839", "H -0.341 8.618 20.304", "H 1.169 8.972 21.155"]}, "notes_on_the_results": {"doubts": ["In RPBE+D4 the DFT code warned of dispersion_reference_change.", "In RPA the DFT code warned of large_rpa_mesh_correction."]}, "run_times": ["r²SCAN+rVV10 relaxation of a bulk crystal, in the DFT code (4 atoms): 14 s on 8 vCPUs (AMD EPYC).", "r²SCAN+rVV10 relaxation, in the DFT code, 10 runs (48 to 100 atoms): 54 to 538 s each on 16 vCPUs (AMD EPYC).", "relaxations with the learned potential PET-MAD and D3, and not DFT, 2 runs (48 to 100 atoms): 222 to 650 s each on 16 vCPUs (AMD EPYC).", "r²SCAN+rVV10 single point, in the DFT code, 6 runs (48 to 100 atoms): 9 to 44 s each on one H200.", "r²SCAN single point, in the DFT code, 5 runs (48 to 100 atoms): 11 to 45 s each on one H200.", "rev-vdW-DF2 single point, in the DFT code, 5 runs (48 to 100 atoms): 10 to 29 s each on one H200.", "RPBE+D4 single point, in the DFT code, 5 runs (48 to 100 atoms): 12 to 28 s each on one H200.", "RPA@PBEsol single point, in the DFT code, 5 runs (48 to 100 atoms): 84 to 477 s each on one H200."]}